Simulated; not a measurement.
{"formula": "KGe3TaO9", "space_group": "P-6c2", "property": "refractive index and optical absorption", "method": {"name": "r²SCAN by independent particles, moved to HSE06's gap, without excitons, local fields, phonons or spin–orbit coupling", "program": "dft", "known_error": "In our tests on 54 crystals with direct gaps over 1.2 eV, it missed the refractive index measured below the gap by 3% on average, while Abbe numbers were about a quarter too high, and absorption near the edge was often only half the measured."}, "notes": ["The onsets share the error of HSE06's gap. In our tests on 35 oxides of early transition metals to which it gave over 4 eV, HSE06's gap was always wider than the measured one, mostly an edge of absorption, by 1.0 eV on average.", "The remaining notes are on the crystal's structure and ground state.", "In a wide-gap oxide of Ti, V, Nb, Ta, Mo or W, the gap in r²SCAN is typically 0 to 15% below the measured edge of absorption, by our tests."], "structure": {"cell": {"a": 6.99, "c": 10.215}, "sites": [["K", "2a", 0, 0, 0], ["Ge", "6k", 0.4485, 0.0429, 0.25], ["Ta", "2c", "1/3", "2/3", 0], ["O", "6k", 0.4013, 0.2676, 0.25], ["O", "12l", 0.1066, 0.429, 0.1099]], "relaxed_in": "r²SCAN", "starting_structure": "a measured one from the Crystallography Open Database"}, "values": {"refractive_index_at_long_wavelengths": 1.71, "electronic_permittivity": 2.91, "refractive_index_at_589_nm": 1.73, "refractive_index_at_589_nm_by_polarisation": {"across c": 1.72, "along c": 1.75}, "birefringence_at_long_wavelengths": 0.03, "birefringence_at_589_nm": 0.034, "abbe_number": 42, "onset_of_direct_absorption_at_1_per_μm_eV": 5.87, "onset_above_band_gap_eV": 0.31, "onset_of_direct_absorption_at_10_per_μm_eV": 6.31, "direct_absorption_at_589_nm_per_μm": 0, "efficiency_of_an_ideal_solar_cell_0.5_μm_thick_by_direct_absorption_percent": 0.0}, "ground_state": {"method": "r²SCAN", "program": "dft", "energy_above_hull_meV_per_atom": 12, "magnetic_order": "none"}, "notes_on_the_results": {"notes": ["Every transition is moved up by 1.17 eV, which makes the least direct gap 5.70 eV, as in HSE06. The band gap in HSE06 is 5.56 eV, and without phonons nothing is absorbed between the two.", "The transition across r²SCAN's least direct gap, at Γ, is forbidden or nearly so: its Kane energy 2|p|²/m is under 0.01 eV. The first transition at that point whose mean Kane energy is 1 eV or more lies 0.58 eV higher.", "Some polarisation reaches 1 per μm at 5.80 eV, and at 6.13 eV all of them do, a spread of 0.33 eV. By axis, it is first reached at 6.13 eV across c and 5.80 eV along c.", "Up to 13 eV, the mean ε₂, smoothed, has a peak of 4.2 at 7.4 eV."]}, "run_times": {"this_property": ["HSE06 single point with band energies (28 atoms, 18 k-points, bands at 2 k-points): 39 s on 16 vCPUs (AMD EPYC).", "r²SCAN single point with independent-particle optics, 2 runs (28 atoms, 48 k-points): 34 s (1 k-point for the optics, 66 empty bands) and 17 min (100 empty bands) on 4 vCPUs (AMD EPYC).", "Together these used 81 vCPU-minutes."]}}